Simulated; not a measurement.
{"material": "amorphous Be₀.₉Ti₀.₁O₀.₉₄N₀.₁ on GaN", "family": "amorphous insulators on GaN and silicon carbide", "design": {"channel": "GaN", "host": "Be", "guest": "Ti", "share": 0.1, "nitrogen": 0.1}, "what": "one cell of amorphous Be₀.₉Ti₀.₁O₀.₉₄N₀.₁", "formula": "Be64Ti7N8O66", "method": "Quenched from the melt with the learned potential PET-MAD, which also gave the vibrations, and relaxed with its cell in r²SCAN (our DFT code). The gap with vibrations is from one snapshot, so its difference from the gap at rest is noisy. A gap is at Γ. It passes over one filled level for every 20 anions, and up to as many empty ones that are spread over fewer than ten atoms. The optical permittivity is from r²SCAN in VASP.", "check_against_measurements": {"summary": "Barriers for holes were compared with 18 photoemission values from three groups, mostly of simple oxides on GaN. A change of insulator within one group's values was 0.63 eV off, against 1.03 eV for predicting no change, but among the metal oxides alone it was hardly better than predicting no change. Barriers for electrons failed the same check (1.6 eV off, no better than no change), and oxynitrides, the interface's own dipole and the other properties are unchecked.", "properties": {"barrier for holes": {"bar": "missed, with an error in a change of 0.63 eV, where 0.5 was allowed and predicting no change gives 1.03", "least_change_taken_as_resolved": "0.65 eV"}}, "failed": {"barrier for electrons": "an error in a change of 1.63 eV, against a bar of 0.50 and 1.60 for predicting no change"}}, "known_limit": "Against 12 measured cases on GaN and SiC, ten of this method's conduction edges were within about 0.8 eV, as often high as low. MgO's was about 3 eV too low, and that of an oxide of Al and Ti 1.5 eV too high. So a change in the barrier for electrons between insulators was no better than predicting none.", "caveats": ["By our own rule, a cell is partly crystallised if its cations' strongest Bragg peak is over half a perfect crystal's. Glassy ones have 0.15 to 0.4 of it, and some lie between.", "The hybrid's gaps of these glasses can miss those of real films by about 2 eV either way. Silica's is 9.9 eV against a measured 8.9 (Afanas'ev and Stesmans, 2000), and MgO's barriers on GaN are 2.3 eV for holes and 0.1 for electrons, against a measured 1.2 and 2.8 (Supardan and colleagues, 2019)."], "quench_ps": 15.3, "partly_crystallised": false, "density_g_cm3": 2.654, "optical_permittivity_zz": 3.234, "gap_ev": {"r2scan": 3.753, "hse06": 5.008, "dielectric_dependent_pbe0": 6.366, "dielectric_dependent_pbe0_with_vibrations": 6.048}, "cations": {"Be": {"anions_around": 3.5, "median_bond_angstrom": 1.616}, "Ti": {"anions_around": 5.0, "median_bond_angstrom": 1.894}}, "largest_force_left_ev_angstrom": 0.043, "structure_from_learned_potential": {"lattice_angstrom": [[10.949, 0.0, 0.0], [0.0, 10.949, 0.0], [0.0, 0.0, 10.949]], "sites_fractional": [["O", 0.7732, 0.4462, 0.1612], ["Be", 0.1825, 0.3291, 0.0839], ["Be", 0.0033, 0.2551, 0.5709], ["Be", 0.8197, 0.3305, 0.7118], ["O", 0.9065, 0.2868, 0.3093], ["O", 0.0417, 0.5793, 0.2297], ["Be", 0.3297, 0.783, 0.8835], ["Be", 0.9096, 0.5061, 0.4814], ["Be", 0.3182, 0.6571, 0.6795], ["Be", 0.9823, 0.7026, 0.2073], ["O", 0.7502, 0.4376, 0.6377], ["O", 0.659, 0.841, 0.7389], ["O", 0.8849, 0.8962, 0.4714], ["Be", 0.9837, 0.9002, 0.744], ["O", 0.9713, 0.304, 0.7051], ["Be", 0.843, 0.1896, 0.399], ["Be", 0.8472, 0.0164, 0.5648], ["Ti", 0.5506, 0.4722, 0.6484], ["O", 0.4237, 0.6072, 0.0369], ["O", 0.0864, 0.0071, 0.3698], ["O", 0.0028, 0.7814, 0.6606], ["Be", 0.6514, 0.5474, 0.4134], ["Be", 0.9914, 0.5156, 0.8901], ["O", 0.7332, 0.2399, 0.4771], ["O", 0.3118, 0.1851, 0.8306], ["Ti", 0.5936, 0.7953, 0.5029], ["Be", 0.9418, 0.7593, 0.5175], ["Be", 0.818, 0.3929, 0.2879], ["Be", 0.3346, 0.1899, 0.2476], ["O", 0.2039, 0.4557, 0.3586], ["Be", 0.7618, 0.949, 0.398], ["O", 0.5012, 0.1759, 0.4838], ["O", 0.1029, 0.9832, 0.7439], ["O", 0.7895, 0.4713, 0.4056], ["O", 0.6257, 0.6147, 0.2839], ["O", 0.6631, 0.6837, 0.011], ["Be", 0.2667, 0.3313, 0.8314], ["O", 0.456, 0.1325, 0.1998], ["Be", 0.9955, 0.0918, 0.0152], ["O", 0.7022, 0.0126, 0.5189], ["Be", 0.7471, 0.9446, 0.7732], ["Be", 0.329, 0.876, 0.5381], ["Be", 0.7593, 0.9875, 0.0236], ["Be", 0.9928, 0.2696, 0.2011], ["Be", 0.3772, 0.7824, 0.3048], ["Be", 0.1226, 0.7675, 0.5752], ["Be", 0.1719, 0.5772, 0.2831], ["O", 0.8025, 0.6478, 0.7634], ["Ti", 0.3328, 0.1605, 0.5135], ["Be", 0.769, 0.5872, 0.6277], ["O", 0.5753, 0.4278, 0.4718], ["O", 0.1476, 0.2971, 0.9234], ["O", 0.0486, 0.3679, 0.1246], ["Be", 0.1981, 0.7692, 0.3694], ["Be", 0.1318, 0.3738, 0.447], ["Be", 0.2621, 0.9516, 0.0262], ["Be", 0.4276, 0.1188, 0.8777], ["O", 0.3506, 0.3316, 0.5296], ["N", 0.2042, 0.4129, 0.715], ["Be", 0.4019, 0.464, 0.0702], ["Be", 0.3005, 0.4069, 0.269], ["O", 0.0409, 0.8121, 0.1438], ["O", 0.232, 0.9654, 0.1798], ["Be", 0.4905, 0.3307, 0.9599], ["O", 0.4693, 0.8677, 0.595], ["Be", 0.0622, 0.1175, 0.4479], ["Ti", 0.4897, 0.9118, 0.7596], ["Be", 0.0595, 0.4242, 0.6704], ["Be", 0.2354, 0.9778, 0.7133], ["O", 0.8056, 0.0638, 0.3001], ["O", 0.3988, 0.0134, 0.9849], ["O", 0.3836, 0.4136, 0.9138], ["O", 0.1323, 0.2322, 0.4949], ["O", 0.3964, 0.546, 0.6271], ["Be", 0.5734, 0.7569, 0.2838], ["O", 0.843, 0.7041, 0.195], ["Ti", 0.4885, 0.9874, 0.1247], ["O", 0.9155, 0.4002, 0.9036], ["Be", 0.6775, 0.3382, 0.1225], ["Be", 0.3421, 0.7115, 0.1201], ["O", 0.2889, 0.0166, 0.5898], ["N", 0.4782, 0.8074, 0.1705], ["N", 0.6488, 0.0372, 0.1016], ["Be", 0.3109, 0.4286, 0.6209], ["O", 0.5416, 0.2079, 0.9167], ["Be", 0.0563, 0.5061, 0.1111], ["O", 0.9329, 0.1738, 0.9099], ["O", 0.8897, 0.6253, 0.5553], ["O", 0.5204, 0.0698, 0.7558], ["Be", 0.6532, 0.1463, 0.9881], ["O", 0.5252, 0.3734, 0.0916], ["O", 0.2925, 0.1153, 0.3629], ["N", 0.2526, 0.7918, 0.0147], ["O", 0.6522, 0.6359, 0.5466], ["O", 0.0165, 0.4215, 0.5211], ["O", 0.7463, 0.2204, 0.7604], ["O", 0.278, 0.4379, 0.133], ["Ti", 0.6582, 0.6928, 0.8391], ["O", 0.0769, 0.5773, 0.9847], ["Be", 0.1829, 0.8167, 0.1498], ["O", 0.669, 0.8454, 0.3585], ["Be", 0.9408, 0.6563, 0.7006], ["N", 0.1416, 0.0467, 0.9818], ["Be", 0.5134, 0.2707, 0.2117], ["Be", 0.0166, 0.8956, 0.4116], ["Be", 0.1809, 0.6749, 0.9495], ["O", 0.2972, 0.8759, 0.3935], ["O", 0.48, 0.7372, 0.4032], ["O", 0.5651, 0.5685, 0.7978], ["O", 0.9893, 0.8609, 0.8931], ["Be", 0.832, 0.1147, 0.8132], ["O", 0.2589, 0.7586, 0.601], ["O", 0.0093, 0.1331, 0.1592], ["O", 0.7388, 0.2558, 0.0233], ["O", 0.8893, 0.975, 0.0732], ["O", 0.4934, 0.787, 0.8949], ["Be", 0.6376, 0.1391, 0.5001], ["O", 0.9334, 0.1358, 0.5103], ["Be", 0.1764, 0.5406, 0.7773], ["O", 0.029, 0.5534, 0.7541], ["Be", 0.908, 0.0429, 0.2001], ["O", 0.5352, 0.328, 0.7083], ["Be", 0.1593, 0.0897, 0.13], ["O", 0.2323, 0.2106, 0.1507], ["Be", 0.8507, 0.2899, 0.9566], ["Be", 0.7146, 0.375, 0.4988], ["Be", 0.2289, 0.9893, 0.3267], ["O", 0.6536, 0.2546, 0.2402], ["N", 0.071, 0.7633, 0.437], ["N", 0.2772, 0.6401, 0.8275], ["Be", 0.9736, 0.8645, 0.0327], ["Be", 0.0948, 0.9555, 0.8806], ["N", 0.2559, 0.702, 0.2498], ["Be", 0.0132, 0.292, 0.8565], ["Be", 0.2011, 0.1637, 0.9133], ["Be", 0.3861, 0.5579, 0.8972], ["O", 0.3239, 0.8979, 0.7911], ["Be", 0.4695, 0.3248, 0.4407], ["Be", 0.5977, 0.2121, 0.7726], ["O", 0.411, 0.3245, 0.3025], ["Be", 0.6937, 0.1212, 0.2187], ["Be", 0.5164, 0.7283, 0.0338], ["Ti", 0.7283, 0.6069, 0.1538], ["O", 0.8638, 0.9932, 0.71], ["O", 0.7369, 0.0255, 0.89]]}, "structure_after_r2scan": {"lattice_angstrom": [[11.049, -0.119, -0.169], [-0.119, 10.699, 0.158], [-0.169, 0.158, 11.013]], "sites_fractional": [["O", 0.7781, 0.4586, 0.1583], ["Be", 0.1969, 0.3414, 0.1196], ["Be", 0.0014, 0.2528, 0.5648], ["Be", 0.8281, 0.3425, 0.7284], ["O", 0.9044, 0.2886, 0.3019], ["O", 0.0464, 0.5757, 0.2264], ["Be", 0.298, 0.7871, 0.8797], ["Be", 0.9059, 0.5076, 0.4737], ["Be", 0.3165, 0.6548, 0.6852], ["Be", 0.9894, 0.7051, 0.2311], ["O", 0.7538, 0.4368, 0.6398], ["O", 0.6597, 0.8268, 0.7094], ["O", 0.8871, 0.8938, 0.4626], ["Be", 0.9965, 0.9, 0.741], ["O", 0.9703, 0.2965, 0.6948], ["Be", 0.8445, 0.1883, 0.3943], ["Be", 0.8537, 0.01, 0.5572], ["Ti", 0.5573, 0.4733, 0.6523], ["O", 0.4223, 0.6121, 0.0349], ["O", 0.0897, 0.0098, 0.3688], ["O", 0.0104, 0.7845, 0.6532], ["Be", 0.6504, 0.5481, 0.4168], ["Be", 0.9732, 0.5121, 0.8767], ["O", 0.7366, 0.2354, 0.4746], ["O", 0.2981, 0.1433, 0.81], ["Ti", 0.5972, 0.8041, 0.5093], ["Be", 0.9416, 0.7575, 0.5089], ["Be", 0.7987, 0.381, 0.2856], ["Be", 0.3476, 0.1873, 0.2533], ["O", 0.2121, 0.4571, 0.367], ["Be", 0.7626, 0.9445, 0.3904], ["O", 0.5056, 0.1707, 0.494], ["O", 0.1142, 0.9843, 0.755], ["O", 0.7845, 0.4687, 0.4025], ["O", 0.6169, 0.6106, 0.2859], ["O", 0.6756, 0.682, 0.0218], ["Be", 0.2462, 0.352, 0.8188], ["O", 0.4701, 0.1333, 0.2102], ["Be", 0.994, 0.0913, 0.0163], ["O", 0.7043, 0.002, 0.5147], ["Be", 0.7589, 0.9195, 0.7544], ["Be", 0.3255, 0.877, 0.5458], ["Be", 0.755, 0.9826, 0.0133], ["Be", 0.9896, 0.2722, 0.1967], ["Be", 0.372, 0.7818, 0.321], ["Be", 0.123, 0.7645, 0.5693], ["Be", 0.1791, 0.5724, 0.2751], ["O", 0.8143, 0.6541, 0.7619], ["Ti", 0.3361, 0.1601, 0.5182], ["Be", 0.7711, 0.5898, 0.6271], ["O", 0.5797, 0.4258, 0.4793], ["O", 0.1376, 0.2884, 0.8871], ["O", 0.0603, 0.3675, 0.12], ["Be", 0.1963, 0.7662, 0.3699], ["Be", 0.1321, 0.3773, 0.4516], ["Be", 0.2579, 0.956, 0.0346], ["Be", 0.4209, 0.1084, 0.8765], ["O", 0.3605, 0.3346, 0.5346], ["N", 0.2012, 0.4288, 0.6941], ["Be", 0.4163, 0.4809, 0.1015], ["Be", 0.3151, 0.4122, 0.2914], ["O", 0.0397, 0.8113, 0.1478], ["O", 0.2321, 0.9666, 0.1846], ["Be", 0.4692, 0.3384, 0.9615], ["O", 0.4673, 0.8708, 0.5915], ["Be", 0.0653, 0.1178, 0.447], ["Ti", 0.5001, 0.9042, 0.758], ["Be", 0.0552, 0.4248, 0.659], ["Be", 0.2516, 0.0138, 0.7353], ["O", 0.8044, 0.0633, 0.294], ["O", 0.3925, 0.0144, 0.9949], ["O", 0.3606, 0.4102, 0.9046], ["O", 0.1345, 0.2333, 0.4967], ["O", 0.406, 0.5528, 0.64], ["Be", 0.566, 0.7543, 0.289], ["O", 0.8499, 0.7106, 0.2368], ["Ti", 0.4932, 0.9879, 0.1251], ["O", 0.8934, 0.3914, 0.8701], ["Be", 0.6808, 0.3569, 0.1127], ["Be", 0.3461, 0.7236, 0.1196], ["O", 0.2862, 0.0173, 0.5952], ["N", 0.4821, 0.8084, 0.1641], ["N", 0.6513, 0.0467, 0.0902], ["Be", 0.3175, 0.4367, 0.6158], ["O", 0.5215, 0.2146, 0.9217], ["Be", 0.0418, 0.5085, 0.107], ["O", 0.9249, 0.1623, 0.9074], ["O", 0.8882, 0.6252, 0.5516], ["O", 0.526, 0.0683, 0.7677], ["Be", 0.6303, 0.1708, 0.0037], ["O", 0.521, 0.382, 0.0915], ["O", 0.2987, 0.116, 0.3668], ["N", 0.2431, 0.7947, 0.0149], ["O", 0.6552, 0.6371, 0.5442], ["O", 0.0124, 0.4213, 0.5124], ["O", 0.7467, 0.2186, 0.7825], ["O", 0.2908, 0.4511, 0.1549], ["Ti", 0.6725, 0.6917, 0.8445], ["O", 0.0513, 0.5775, 0.9788], ["Be", 0.1803, 0.8152, 0.1532], ["O", 0.6637, 0.8457, 0.3561], ["Be", 0.9427, 0.6595, 0.694], ["N", 0.1375, 0.0491, 0.9882], ["Be", 0.523, 0.2772, 0.2194], ["Be", 0.0164, 0.8952, 0.4031], ["Be", 0.1559, 0.6795, 0.9516], ["O", 0.2946, 0.8751, 0.4003], ["O", 0.4796, 0.7385, 0.4054], ["O", 0.5919, 0.5597, 0.8014], ["O", 0.9938, 0.8519, 0.896], ["Be", 0.8299, 0.093, 0.8133], ["O", 0.256, 0.7523, 0.6005], ["O", 0.0082, 0.1339, 0.1588], ["O", 0.7279, 0.2728, 0.0152], ["O", 0.8841, 0.97, 0.0731], ["O", 0.5286, 0.7907, 0.8936], ["Be", 0.6405, 0.1322, 0.5007], ["O", 0.9362, 0.1317, 0.5023], ["Be", 0.1657, 0.5487, 0.7656], ["O", 0.0235, 0.549, 0.7464], ["Be", 0.9052, 0.0401, 0.196], ["O", 0.5392, 0.3249, 0.7118], ["Be", 0.1606, 0.0938, 0.1321], ["O", 0.243, 0.2133, 0.1568], ["Be", 0.8184, 0.2735, 0.9168], ["Be", 0.7182, 0.3724, 0.5039], ["Be", 0.2295, 0.9903, 0.3292], ["O", 0.6662, 0.2684, 0.2361], ["N", 0.0677, 0.7581, 0.4288], ["N", 0.2606, 0.644, 0.8323], ["Be", 0.9709, 0.8618, 0.0344], ["Be", 0.0961, 0.9524, 0.8888], ["N", 0.2584, 0.7054, 0.2511], ["Be", 0.0032, 0.2778, 0.8412], ["Be", 0.1898, 0.1561, 0.8953], ["Be", 0.3563, 0.5559, 0.9123], ["O", 0.3376, 0.8956, 0.793], ["Be", 0.4786, 0.3215, 0.4521], ["Be", 0.5951, 0.2087, 0.781], ["O", 0.4249, 0.3267, 0.3109], ["Be", 0.6989, 0.1275, 0.2117], ["Be", 0.5279, 0.7296, 0.0312], ["Ti", 0.7351, 0.6201, 0.1733], ["O", 0.8722, 0.9867, 0.7006], ["O", 0.7477, 0.9805, 0.8758]]}, "run_times": ["r²SCAN and HSE06 on the channel's crystal in our DFT code (4 atoms): 11 s on 16 vCPUs (Intel Xeon).", "melt, quench and vibrations of the glass with PET-MAD, 6 runs (145 atoms): 2,854 to 3,184 s each on 4 vCPUs (AMD EPYC).", "r²SCAN relaxation of the glass in our DFT code, 6 runs (145 atoms): 162 to 1,066 s each on 16 vCPUs (Intel Xeon).", "levels of the glass in our DFT code, once with HSE06 and twice with dielectric-dependent PBE0, 6 runs (145 atoms): 240 to 420 s each on 16 vCPUs (Intel Xeon).", "melt and quench of the insulator on the channel with PET-MAD, 10 runs (320 atoms): 1,504 to 1,924 s each on 16 vCPUs (AMD EPYC).", "r²SCAN relaxation of the stack in our DFT code, 10 runs (410 atoms): 298 to 1,055 s each on 16 vCPUs (Intel Xeon)."]}